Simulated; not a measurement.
{"formula": "KHgF2", "space_group": "Pm", "property": "Bader charges", "method": {"name": "r²SCAN, with Bader's analysis of the density", "program": "our DFT code", "known_error": "In our tests on over 100 crystals, our DFT code's and VASP's mean charges of an element differed by 0.01 e in the median, and by about 0.3 e at most, in perchlorates, where our DFT code's match a calculation with all the electrons."}, "notes": ["Sites are numbered by element in the order of the structure's list, and are given only where an element's atoms differ by 0.05 e or more.", "A Bader charge is not an oxidation state: in a salt it's usually smaller, and in an alloy it also counts how the atoms share the space.", "Our own script averages the atoms' charges, and gives any maximum of the density on a bond between two like atoms of a non-metal or metalloid to those atoms.", "The values leave out spin–orbit coupling.", "The remaining notes are on the crystal's structure and ground state.", "The gap of a halide in r²SCAN is typically 25 to 35% too narrow, by our tests."], "structure": {"cell": {"a": 6.757, "b": 3.667, "c": 7.584, "beta": 102.83}, "sites": [["K", "1a", 0, 0, 0], ["K", "1b", 0.4332, 0.5, 0.8454], ["Hg", "1a", -0.0016, 0, 0.5268], ["Hg", "1a", 0.6656, 0, 0.2917], ["F", "1a", 0.3194, 0, 0.6113], ["F", "1a", 0.3893, 0, 0.0954], ["F", "1b", 0.03, 0.5, 0.7593], ["F", "1b", 0.7673, 0.5, 0.0871]], "relaxed_in": "r²SCAN", "starting_structure": "a calculated one from the Alexandria database"}, "values": {"mean_charges_e": {"K": 0.89, "Hg": 0.67, "F": -0.78}, "charges_of_unlike_sites_e": {"F1": -0.74, "F2": -0.74, "F3": -0.81, "F4": -0.82}, "mean_basin_volumes_Å3": {"K": 19.5, "Hg": 28.2, "F": 17.2}}, "ground_state": {"method": "r²SCAN", "program": "our DFT code", "energy_above_hull_meV_per_atom": 63, "magnetic_order": "none"}, "notes_on_the_results": {"notes": ["The basins leave out 10% of the cell, where the density is under 0.001 electrons per bohr³."]}, "run_times": {"this_property": ["Our DFT code, r²SCAN single point with Bader charges (8 atoms, 210 k-points): 38 s on 4 vCPUs (Intel Xeon)."]}}